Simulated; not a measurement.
{"formula": "SrBiPuO6", "space_group": "P-31c", "property": "effective masses", "method": {"name": "r²SCAN without spin–orbit coupling or phonons, as the bare bands' conductivity masses, averaged over each edge's carriers at 300 K", "program": "The DFT code and BoltzTraP2 26.3.1"}, "notes": ["A carrier's mass is the harmonic mean over directions.", "The distance to the next band is the least at one k-point, among the states within 0.1 eV of the edge.", "The masses are averaged over magnetic domains.", "The moments are held in their order, which a real crystal may have lost at 300 K. Another order, even of nearly the same energy, can halve or double a heavy mass.", "Values are capped at 50 mₑ. A heavier mass is only rough, and the interpolation's noise can make it far too light.", "In reality an actinide's 5f bands are much changed by spin–orbit coupling and by correlation, which are left out, so the figures for any edge that is made of them are only a rough guide.", "The remaining notes are on the crystal's structure and ground state.", "A partly filled 5f shell has several states in r²SCAN, and a calculation can end in one that is up to 0.1 eV per atom above the lowest, with another gap and another ranking of the magnetic orders.", "r²SCAN puts the filled 5f levels of plutonium too high and the empty ones too low, so the real gap may be much wider than r²SCAN's, as it was by 1.5 to 2 eV in our tests of three dioxides.", "With spin–orbit coupling a gap in r²SCAN is usually too narrow, so it needn't be nearer the real one than the gap without.", "r²SCAN can choose the wrong magnetic order, or give one to a crystal that really has none."], "caution": "Some of these results are doubtful; see the notes after them.", "values": {"electron_mass_mₑ": 22, "electron_masses_by_direction_mₑ": {"in the ab plane": 15, "along c": "over 50"}, "electron_density_of_states_mass_mₑ": 19, "effective_density_of_conduction_states_at_300_K_per_cm3": 2.1e+21, "distance_to_the_next_conduction_band_of_its_spin_eV": 0.0, "hole_mass_mₑ": 4.8, "hole_masses_by_direction_mₑ": {"in the ab plane": 3.8, "along c": 10}, "hole_density_of_states_mass_mₑ": 8.1, "effective_density_of_valence_states_at_300_K_per_cm3": 5.8e+20, "distance_to_the_next_valence_band_of_its_spin_eV": 0.0}, "structure": {"cell": {"a": 5.865, "c": 9.989}, "sites": [["Sr", "2b", 0, 0, 0], ["Bi", "2c", "1/3", "2/3", 0.25], ["Pu", "2d", "2/3", "1/3", 0.25], ["O", "12i", 0.0419, 0.3843, 0.6401]], "relaxed_in": "r²SCAN", "starting_structure": "a calculated one from the Alexandria database"}, "ground_state": {"method": "r²SCAN", "program": "dft", "energy_above_hull_meV_per_atom": 88, "magnetic_order": "antiferromagnetic", "kind_of_order_is_decided_in_this_method": false}, "notes_on_the_results": {"notes": ["Electrons: 14.9 mₑ in the ab plane and 250 along c, with a harmonic mean of 21.7. Their density-of-states mass, with all bands and valleys, is 18.9 mₑ. Two bands of one spin meet at the edge, to within 5 meV.", "Two bands of one spin meet at the valence top, to within 5 meV.", "The magnetic cell is twice as large as the crystal's primitive cell. That folds the bands, so the next band can be the same one, brought from another wavevector.", "The remaining notes are on the crystal's structure and ground state.", "The ground state's moments on plutonium are the spins alone, without the orbital moments that spin–orbit coupling brings. The real moments on plutonium, and their order, may be quite different, or they may vanish.", "The magnetic order is undecided, since the lowest states are too close to rank with confidence.", "The ground state's band edges weren't searched for again with spin–orbit coupling, so its gap with that may be too wide."], "on_the_method": {"known_error": "We have no test on magnets or on bands as narrow as its electrons' and holes', whose masses depend strongly on the functional, and whose real carriers often hop as small polarons."}}, "run_times": {"this_property": ["r²SCAN single point with band energies, 9 runs (36 atoms, 96 k-points, spin-polarised): from 1.8 min (bands at 32 k-points) to 8.8 min (bands at 160 k-points) on 16 vCPUs, summing to 51 min.", "BoltzTraP2, band interpolation and Boltzmann transport (36 atoms, 48 bands, 471 irreducible k-points): 8 s on 4 vCPUs (Intel Xeon).", "Together these used 14 vCPU-hours."]}}